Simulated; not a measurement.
{"formula": "SrCa2InN", "space_group": "P4/mmm", "property": "Bader charges", "method": {"name": "r²SCAN+rVV10, with Bader's analysis of the density", "program": "our DFT code", "known_error": "In our tests on over 100 crystals, our DFT code's and VASP's mean charges of an element differed by 0.01 e in the median, and by about 0.3 e at most, in perchlorates, where our DFT code's match a calculation with all the electrons."}, "notes": ["A Bader charge is not an oxidation state: in a salt it's usually smaller, and in an alloy it also counts how the atoms share the space.", "Our own script averages the atoms' charges, and gives any maximum of the density on a bond between two like atoms of a non-metal or metalloid to those atoms."], "caution": "Some of these results are doubtful; see the notes after them.", "values": {"mean_charges_e": null}, "structure": {"cell": {"a": 4.891, "c": 5.323}, "sites": [["Sr", "1a", 0, 0, 0], ["Ca", "2e", 0, 0.5, 0.5], ["In", "1c", 0.5, 0.5, 0], ["N", "1b", 0, 0, 0.5]], "relaxed_in": "r²SCAN+rVV10", "starting_structure": "a calculated one from the Alexandria database"}, "ground_state": {"method": "r²SCAN+rVV10", "program": "our DFT code", "energy_above_hull_meV_per_atom": 64, "magnetic_order": "antiferromagnetic"}, "notes_on_the_results": {"notes": ["A run for this analysis departs from the ground state's: a moment differs by 0.54 μB. So one of the two isn't converged, or they are in different states. For that reason its figures, which follow, don't count as the crystal's values.", "Bader charges, in e, as each element's mean: Sr +1.30, Ca +1.34, In −1.94 and N −2.05.", "The atoms' regions have mean volumes, in Å³, of: Sr 20.3, Ca 15.5, In 54.5 and N 21.6.", "The remaining notes are on the crystal's structure and ground state.", "Only some starts reach its moments, and DFT often gives such a metal moments that the real one lacks, so this one's may not be real."]}, "run_times": {"this_property": ["Our DFT code, r²SCAN+rVV10 single point with Bader charges (10 atoms, 392 k-points, spin-polarised): 2.2 min on 16 vCPUs (AMD EPYC)."]}}